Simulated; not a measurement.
{"material": "amorphous Si₅₈N₄₂ at 2.911 g/cm³", "family": "covalent amorphous films", "design": {"base": "Si", "second": "N", "second_percent": 42, "third": null, "third_percent": 0, "fourth": null, "fourth_percent": 0, "packing": 105}, "nominal_atomic_percent": {"N": 42.0, "Si": 58.0}, "method": "Learned potentials (NEPs) cooled 6 melts of about 100 atoms (starting temperature 3600 to 4000 K) at 6.2 to 28 K/ps, at the design's density. Of several coolings of each, the amorphous one of lowest energy was annealed by the learned potential PET-MAD. The amorphous ones were 6 from NEP89. r²SCAN+rVV10 then relaxed each glass's atoms at 0 K. Springs hindered gas molecules from forming while it was hot, and where there is Si they also hinder any O from bonding to C or H. The density is an input. So fast a quench leaves far more dangling bonds than a real film has, and the composition may really crystallise or unmix. VASP then calculated the cells in r²SCAN+rVV10 at one k-point, without spin. A cell counts as relaxed if no force is over 0.15 eV/Å. A learned potential proposes how the ions follow a strain or a field, and directions in which it slides are pinned. That can leave one cell's modulus a fifth too high. The moduli are Voigt's averages, an upper bound. Neighbours are counted within 0.4 Å of the sum of their covalent radii but not across four-membered rings, and their means are over the atoms other than hydrogen. The mean bond length averages each kind of bond's median, and leaves out bonds to hydrogen. The formation energy is from the elements' crystals and molecules, whose runs had their own cutoff and k-meshes, with no correction. The electrons' responses are plain r²SCAN's. The spectrum is of independent electrons on a finer mesh, with the empty bands raised by HSE06's shift. The index is at 633 nm, from ε∞ in a finite field, with that spectrum's dispersion. A defect's absorption can pull a cell's index below √ε∞.", "check_against_measurements": {"summary": "Against measurements on deposited films, at their measured densities, this method's mean error, and its root-mean-square error in a change, were: Young's modulus 15% high and 31% (9 cases, and 4 with no value); index 31% high and 76% (10 cases, and 7 with no value); dielectric constant κ 4% low and 23% (13 cases, and 1 with no value). Over amorphous materials of all sorts, they were 1% high and 2% for 50 bond lengths, and 1% high and 13% for 53 coordination numbers. The index did no better than predicting no change. No formation energy or thermal conductivity was compared.", "properties": {"Young's modulus": {"bar": "missed, with an error in a change of 31%, against a bar of 22% and 143% for predicting no change", "least_change_taken_as_resolved": "37%"}, "dielectric constant κ": {"bar": "missed, with an error in a change of 23%, against a bar of 15% and 40% for predicting no change", "least_change_taken_as_resolved": "27%"}, "mean bond length": {"bar": "missed, with an error in a change of 2.7% among films, against a bar of 2% and 22% for predicting no change", "least_change_taken_as_resolved": "4%"}, "mean coordination number": {"bar": "missed, with an error in a change of 13% (15% among films), against a bar of 10% and 69% for predicting no change", "least_change_taken_as_resolved": "17%"}}, "failed": {"refractive index": "an error in a change of 76%, against a bar of 3.5% and 18% for predicting no change"}}, "density_g_per_cm3": {"mean": 2.911, "standard_error": 0.0, "cells": 6}, "youngs_modulus_gpa": {"mean": 212.082, "standard_error": 4.002, "cells": 6}, "mean_coordination": {"mean": 3.617, "standard_error": 0.014, "cells": 6}, "mean_bond_length_angstrom": {"mean": 1.928, "standard_error": 0.004, "cells": 6}, "formation_energy_ev_per_atom": {"mean": -0.639, "standard_error": 0.009, "cells": 6}, "pressure_gpa": {"mean": 1.401, "standard_error": 0.555, "cells": 6}, "reuss_lower_bound_on_youngs_modulus_gpa": 207.458, "neighbours": {"N": {"Si": {"number": 3.028, "median_distance_angstrom": 1.749}}, "Si": {"N": {"number": 2.193, "median_distance_angstrom": 1.749}, "Si": {"number": 1.851, "median_distance_angstrom": 2.353}}}, "notes_on_the_results": {"remarks": ["Cell 1 gave no response to a field. The electrons didn't reach self-consistency.", "Cell 2 gave no response to a field. The electrons didn't reach self-consistency.", "Cell 3 gave no response to a field. Its ε∞ was very uneven or far too large, as a level in the gap can make it, and is left out.", "HSE06's highest filled and lowest empty levels at Γ, which may be a defect's, lie 0.56, 0.55, 1.01, 1.53 eV apart in the cells. It puts the six levels on each side of the gap 0.47 eV further apart, on average, than r²SCAN does."]}, "run_times": ["melt and quenches on learned NEPs in LAMMPS, and an anneal on PET-MAD-S 1.6, 6 runs (100 atoms): 4,656 to 5,202 s each on 4 vCPUs (AMD EPYC).", "r²SCAN+rVV10 relaxation in VASP, 6 runs (100 atoms): 288 to 793 s each on 16 vCPUs (AMD EPYC, Intel Xeon).", "r²SCAN response to a field in VASP, with no result, 2 runs: 4,531 to 4,797 s each on 16 vCPUs (AMD EPYC).", "r²SCAN+rVV10 elastic constants in VASP, 6 runs (100 atoms): 464 to 819 s each on 16 vCPUs (AMD EPYC, Intel Xeon).", "HSE06 levels in VASP, 4 runs (100 atoms): 90 to 127 s each on 16 vCPUs (AMD EPYC).", "r²SCAN optical spectrum in VASP, 4 runs (100 atoms): 359 to 526 s each on 16 vCPUs (AMD EPYC).", "r²SCAN response to a field in VASP, 2 runs (100 atoms): 1,517 to 1,971 s each on 16 vCPUs (AMD EPYC).", "r²SCAN+rVV10 force constants in VASP, 2 runs (100 atoms): 489 to 763 s each on 16 vCPUs (AMD EPYC)."]}